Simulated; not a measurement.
{"formula": "Ce2S3", "space_group": "Pnma", "property": "a calculation that gave no result", "of": {"calculation": "the dielectric response"}, "method": {"name": "the dielectric response, for the crystal as relaxed in r²SCAN", "program": "dft"}, "notes": ["Perturbation theory here doesn't take r²SCAN with spin. So this calculation moves atoms for the vibrations and the Born charges, and takes the electronic permittivity from HSE06, or failing that from PBEsol. It also repeats the whole in PBEsol, for comparison. But where the gap on the k-mesh is under 0.3 eV, it first relaxes the crystal again, with a U or in PBEsol, and in PBEsol perturbation theory gives everything.", "The remaining notes are on the crystal's structure and ground state.", "r²SCAN leaves the 4f electron of trivalent Ce at the Fermi level, which can make an insulator a metal. A partly filled 4f shell has several states in r²SCAN, and a calculation can end in one that is up to 0.1 eV per atom above the lowest.", "r²SCAN can give a metal moments that are too large, or that the real one lacks, and can choose the wrong order."], "caution": "The crystal's structure or ground state is in some doubt; see the notes after the results.", "structure": {"cell": {"a": 7.572, "b": 4.098, "c": 15.665}, "sites": [["Ce", "4c", 0.1375, 0.25, 0.2074], ["Ce", "4c", 0.2631, 0.25, 0.9577], ["S", "4c", 0.0123, 0.25, 0.392], ["S", "4c", 0.1507, 0.25, 0.7803], ["S", "4c", 0.3732, 0.25, 0.5682]], "relaxed_in": "r²SCAN", "starting_structure": "a measured one from the Crystallography Open Database"}, "ground_state": {"method": "r²SCAN", "program": "dft", "energy_above_hull_meV_per_atom": 0, "magnetic_order": "ferromagnetic", "kind_of_order_is_decided_in_this_method": false}, "notes_on_the_results": {"notes": ["In r²SCAN the gap is under 0.3 eV, so the crystal was relaxed again in r²SCAN+U, with a U of 1 eV on Ce. Its cell is then 0.8% larger, and its gap on the k-mesh is 0.36 eV. HSE06 gave no electronic permittivity. The hybrid's run starts from a semilocal one with whole bands filled, and that did not reach self-consistency, as can happen where it has no gap. PBEsol+U gave none either. The electrons did not reach self-consistency.", "The remaining notes are on the crystal's structure and ground state.", "Learned potentials relaxed some other structures of this formula and put them higher, and DFT didn't calculate them, so one may still be lower.", "The magnetic order is undecided, since the lowest states are too close to rank with confidence.", "The ground state's bands, in r²SCAN, touch or overlap only slightly, and that functional can close a real gap."]}, "run_times": {"this_calculation": ["r²SCAN+U single point, 4 runs (20 atoms, spin-polarised): from 98 s (12 k-points, light settings) to 13 min (24 k-points) on 4 vCPUs (Intel Xeon), summing to 24 min.", "r²SCAN+U single point (20 atoms, 96 k-points, spin-polarised): 5.0 min on 16 vCPUs (AMD EPYC).", "r²SCAN+U search for the lowest filling of the orbitals, 2 runs (20 atoms, 6 k-points, spin-polarised, light settings): 5.4 to 20 min each on 4 vCPUs (Intel Xeon).", "r²SCAN+U relaxation, 3 runs (20 atoms, spin-polarised): from 8.8 min (48 k-points, 7 steps) to 34 min (48 k-points, 6 steps) on 16 vCPUs, summing to 59 min.", "r²SCAN+U relaxation, with its SCF unconverged, 2 runs (20 atoms, spin-polarised): 14 min (48 k-points, 2 steps) and 22 min (80 k-points, 1 step) on 16 vCPUs (Intel Xeon).", "r²SCAN+U single point with band energies, 2 runs (20 atoms, 80 k-points, spin-polarised): 97 s (bands at 27 k-points) and 4.1 min (bands at 87 k-points) on 16 vCPUs.", "r²SCAN+U finite-difference Γ-point phonons with their ground state, with its SCF unconverged (20 atoms, 80 k-points, spin-polarised): 40 min on 16 vCPUs (AMD EPYC).", "r²SCAN+U single point with Berry-phase polarisation, 31 runs (20 atoms, 135 k-points, spin-polarised): 4.8 to 23 min each on 16 vCPUs, summing to 7.1 h.", "HSE06 single point (20 atoms, 16 k-points, spin-polarised): 50 min on 16 vCPUs (AMD EPYC).", "HSE06 DFPT permittivity and Born charges with their ground state, with its SCF unconverged, 2 runs (20 atoms, 16 k-points, spin-polarised): 4.2 to 8.2 min each on 32 vCPUs (Intel Xeon).", "PBEsol+U single point, with its SCF unconverged, 3 runs (20 atoms, 24 k-points, spin-polarised): 7.0 to 11 min each on 16 vCPUs, summing to 26 min.", "Together these used 182 vCPU-hours."]}}